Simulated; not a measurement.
{"fragment": "CH3C(CH3)N", "formula": "C3H6N", "face": "Mo₃Si(110)", "about": "Part of a network of reactions for the thermal atomic layer deposition of Mo3Si on itself. The slab was cut from the crystal at rev-vdW-DF2's lattice (a = 4.891 Å), and is 6.7 Å thick, with its lowest 44% of atoms held and Si outermost. In rev-vdW-DF2 it had the lowest surface energy of 15 endings of 5 low-index faces that aren't polar, each in its smallest cell, at chemical potentials midway between those of the film's equilibria with its two neighbouring solids. In rev-vdW-DF2's tests of this slab with Cl, CO and an adatom, a finer k-mesh than the energies' moved an energy of adsorption by up to 0.008 eV (0.5%), a wider cell (where the site was the same) by 0.005 eV (0.3%), and more held layers by 0.05 eV (3.1%), where the percentages are of those energies' mean size.", "method": "Plane-wave PAW DFT. rev-vdW-DF2 made the structures and vibrations, from starts that learned potentials proposed, and r²SCAN+rVV10, optB88-vdW and RPBE are single points on those structures. optB88-vdW is close kin to rev-vdW-DF2, so their agreement shows little, and RPBE has no dispersion, so it binds large fragments too weakly. A star marks what is adsorbed. Each fragment is alone in its cell on a clean face, where a film that grows is crowded and rough. Energies are electronic, with no zero-point energy unless they say so. The slab is Mo48Si24, with its lowest 32 atoms held, in a cell of 1.35 nm² by 25 Å, with a dipole correction. Its k-mesh is 2×2 shifted for structures and 3×3 shifted for energies, which are extrapolated from a Gaussian smearing of 0.2 eV. Each energy had a search for lower electronic states. rev-vdW-DF2's also tested for a magnet, and the other methods have spin only where it found one. Free molecules and solids were relaxed in rev-vdW-DF2 too, in cells and meshes of their own, and each method has one cutoff for them and the slab. Atoms count as bonded within 1.22 times the sum of their covalent radii plus 0.1 Å, and hollows of different stacking aren't told apart. Wavenumbers are with the slab held still, so by the reduced mass the stretch of a bond to one of its atoms is too low, by up to about half where that atom is much the lighter.", "search": "The learned potential PET-MAD relaxed 112 starts, which were made by docking it at random sites. It then tried 64 changes to the lowest. Another learned potential relaxed 144 more starts. DFT relaxed 5 of the proposed structures.", "known_errors": ["Against 9 binding energies of H, O and small molecules on Ru, Rh and Ir, derived from measurements, the mean absolute error was 0.33 eV (29% of the mean size) in rev-vdW-DF2, 0.49 (43%) in r²SCAN+rVV10, 0.33 (29%) in optB88-vdW and 0.29 (25%) in RPBE. In rev-vdW-DF2, all of them were too strong. RPBE's error is mostly that of NH₃ and two alkanes, which it binds too weakly or not at all. In rev-vdW-DF2, 7 differences between them of over 0.2 eV (0.61 on average) were 25% off, and 100% had the right sign. So rev-vdW-DF2 missed our pass mark (0.2 eV and 25%, with differences under 50% off and 85% right in sign). Trends between faces are barely tested. No measured case had a halogen, a precursor or a large ligand, or was on Mo or a compound.", "A random 75 early fragments were searched again, about three times as hard and from another seed. In rev-vdW-DF2 that found a state over 0.1 eV lower (3% of a mean formation energy) in 6 of them, by at most 0.8 eV. The larger ones among them had had about 50 to 65 starts on PET-MAD, where later ones have 112."], "formation_energy_eV": {"reaction": "3 CH4(g) + NH3(g) → CH3C(CH3)N* + 4.5 H2(g)", "rev-vdW-DF2": 1.85, "r²SCAN+rVV10": 2.22, "optB88-vdW": 1.75, "RPBE": 3.02, "range": "1.27 eV, 57% of their mean size (0.47 eV without RPBE)", "signs": "agree"}, "in_rev-vdW-DF2": {"bonded": "N to 1 Mo and 1 Si", "bonds_to_the_slab_Å": {"N10–Si(s)": [1.79], "N10–Mo(s)": [2.19]}, "own_bonds_Å": {"C1–C5": 1.5, "C5–C6": 1.5, "C5–N10": 1.29}, "bader_charge_e": -0.77, "bader_charges_e": {"C1": 0.01, "C5": 0.67, "C6": 0.01, "N10": -1.6}, "work_function_eV": {"clean": 4.7, "with_it": 4.05}, "d_band_centre_of_the_bonded_atoms_when_clean_eV": -0.28, "largest_move_of_a_slab_atom_Å": 0.1, "wavenumbers_cm-1": "28 65 82 91 119 208 255 278 445 477 621 836 893 931 1050 1064 1223 1342 1348 1406 1411 1418 1427 1590 2922 2930 2981 2989 3022 3033", "poses_and_their_eV_above_it_on_the_structures_mesh": [["N to 1 Mo and 1 Si", 0.0], ["C to 1 Mo; N to 2 Mo and 1 Si", 0.09], ["N to 1 Mo", 0.56]], "structure_Å": "C1 0.00 0.00 3.11; H2 0.08 1.10 3.03; H3 -0.94 -0.30 2.63; H4 -0.02 -0.25 4.18; C5 1.18 -0.63 2.43; C6 2.44 -0.77 3.23; H7 2.27 -1.38 4.13; H8 3.25 -1.21 2.63; H9 2.77 0.23 3.58; N10 1.10 -1.00 1.20; Mo(s) -0.18 -0.80 -0.56; Si(s) 2.27 -1.72 0.04"}, "run_times": ["a search for a fragment's poses with the learned potential PET-MAD (82 atoms): 557 s on 16 vCPUs (AMD EPYC).", "relaxations with a learned potential, and not DFT (82 atoms): 11 s on one shared H100.", "rev-vdW-DF2 relaxation of a slab, 6 runs (72 to 82 atoms): 31 to 580 s each on 16 vCPUs (AMD EPYC, Intel Xeon).", "rev-vdW-DF2 single point on a slab, with a search for lower electronic states, 4 runs (72 to 82 atoms): 15 to 375 s each on 16 vCPUs (AMD EPYC).", "r²SCAN+rVV10 single point on a slab, with a search for lower electronic states, 2 runs (72 to 82 atoms): 108 to 173 s each on 16 vCPUs (AMD EPYC).", "optB88-vdW single point on a slab, with a search for lower electronic states, 2 runs (72 to 82 atoms): 43 to 117 s each on 16 vCPUs (AMD EPYC, Intel Xeon).", "RPBE single point on a slab, with a search for lower electronic states, 2 runs (72 to 82 atoms): 35 to 63 s each on 16 vCPUs (AMD EPYC).", "rev-vdW-DF2 force constants of an adsorbate by finite differences in the DFT code, 2 runs (82 atoms): 581 to 1,678 s each on 16 vCPUs (Intel Xeon)."]}